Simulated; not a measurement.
{"formula": "Cu2MgSnSe4", "space_group": "I-4", "property": "Mössbauer parameters", "of": {"nucleus": "119Sn"}, "method": {"name": "r²SCAN", "program": "dft", "known_error": "In our tests its isomer shifts missed 27 measured ones by 0.12 mm/s on average, and its splittings were typically a quarter off, and too large for tin(II)."}, "notes": ["The parameters are for atoms at rest. Velocities are for the γ ray of 23.87 keV. The splitting has the sign of eQVzz, for the excited level's tabulated quadrupole moment Q of −132 mb (Stone, IAEA, INDC(NDS)-0833, 2021).", "The isomer shift is against CaSnO₃ or SnO₂, from the density at the nucleus by a straight line that is fitted to the measured shifts of 27 sites. How well it ranks similar crystals hasn't been tested.", "Spin–orbit coupling is left out, which can move the gradients at and beside Sn. In our tests it moved some heavy elements' by next to nothing, and Bi's in Bi₂Se₃ by over half.", "The remaining notes are on the crystal's structure and ground state.", "The ground state's two gaps alone don't show whether spin–orbit coupling has inverted the bands.", "r²SCAN puts Cu's and Ag's filled d levels too high, so such a compound's gap is typically 0.6 to 1.1 eV too narrow, and can close."], "values": {"sites": {"Sn": {"isomer_shift_mm_per_s": 1.89, "quadrupole_splitting_mm_per_s": 0.01, "Vzz_1e21_V_per_m2": -0.104, "asymmetry": 0, "Vzz_axis": "along c"}}}, "structure": {"cell": {"a": 5.754, "c": 11.597}, "sites": [["Cu", "2a", 0, 0, 0], ["Cu", "2c", 0, 0.5, 0.25], ["Mg", "2b", 0, 0, 0.5], ["Sn", "2d", 0, 0.5, 0.75], ["Se", "8g", 0.2267, 0.25, 0.1239]], "relaxed_in": "r²SCAN", "starting_structure": "a calculated one from the Open Quantum Materials Database"}, "ground_state": {"method": "r²SCAN", "program": "dft", "energy_above_hull_meV_per_atom": 21, "magnetic_order": "none"}, "notes_on_the_results": {"notes": ["By Löwdin's projections, Sn's valence shell holds 1.35 s and 2.02 p electrons, of which the p orbital along the axis of Vzz holds 0.68 electrons, and the two across it 0.67 each on average. These counts move charge from anions to cations, so they compare only between sites with like neighbours, and to about 0.03 electron. In our tests an imbalance of under 0.2 electron followed the gradient poorly. In a few test crystals an s electron was worth about +3.6 mm/s of shift, and a p electron −0.4."]}, "run_times": {"this_property": ["r²SCAN single point with electric field gradients (8 atoms, 200 k-points): 16 s on 4 vCPUs (AMD EPYC).", "r²SCAN single point (8 atoms, 200 k-points): 22 s on 4 vCPUs (AMD EPYC).", "Together these used 2.5 vCPU-minutes."]}}